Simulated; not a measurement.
{"formula": "LaFeNiAs2", "space_group": "I-4m2", "property": "magnetic ground state among collinear orders", "method": {"name": "r²SCAN", "program": "our DFT code", "known_error": "On metals of V to Ni other than oxides and halides in our tests, it told rightly whether a magnet has a net moment or is an antiferromagnet in 82 of 96, made strong magnets' net moments 14% too large on average, and gave moments to 13 of 22 that have no magnetic order. Its competing phases and elements may have used any of our builds. Put on one zero, their energies agreed within 0.13 meV per atom in nine of ten, but about one magnetic run in fifty ended in another state."}, "notes": ["The moments are spins alone, and a site's is that within a sphere whose radius is about 0.4 of its atom's shortest bond.", "r²SCAN puts the magnetic metals Cr, Fe and Co too low in energy beside many of their compounds, so one that has been made can seem unstable, most of all where that element is among its competing phases.", "Plain r²SCAN's moments in the antiferromagnetic metals that we tested were about right where the measured ones are large, but 1 to 2 μB too high where those are about 2 μB or less. Plain r²SCAN also gives moments, small or large, to many metals that have no magnetic order."], "caution": "Some of these results are doubtful; see the notes after them.", "structure": {"cell": {"a": 4.012, "c": 11.307}, "sites": [["La", "2a", 0, 0, 0], ["Fe", "2c", 0, 0.5, 0.25], ["Ni", "2d", 0, 0.5, 0.75], ["As", "4e", 0, 0, 0.361]], "relaxed_in": "r²SCAN", "starting_structure": "a calculated one from the Alexandria database"}, "values": {"magnetic_order": "antiferromagnetic", "kind_of_order_is_decided_in_this_method": true, "net_moment_μB_per_formula_unit": 0.0, "site_moments_μB": {"Fe": [2.63, -2.63]}, "list_of_orders": [{"order": "the ground state's order (spins opposed in all of the Fe–Fe pairs at 4.01 Å and half at 6.33 Å)", "energy_meV_per_magnetic_atom": -178}, {"order": "spins opposed in half of the Fe–Fe pairs at 4.01 Å and half at 6.33 Å", "energy_meV_per_magnetic_atom": -52}, {"order": "spins opposed in none of the Fe–Fe pairs at 4.01 Å and all at 6.33 Å", "energy_meV_per_magnetic_atom": -4.4}, {"order": "parallel spins", "energy_meV_per_magnetic_atom": 0}]}, "ground_state": {"method": "r²SCAN", "program": "our DFT code", "energy_above_hull_meV_per_atom": 46}, "repeats": [{"of": "relaxation and ground state", "report": ["VASP relaxed LaFeNiAs₂ again in r²SCAN, from our DFT code's structure but with its own starting spins, with VASP's own PAW files and energies of the elements. Our DFT code's values are in brackets.", "It has space group I-4m2, with a = 4.014 Å (4.012 Å), c = 11.265 Å (11.307 Å).", "Formation energy: −0.816 eV per atom (−0.812).", "Volume: 18.15 Å³ per atom (18.20).", "Gap: 0.00 eV (0.00).", "Net moment: 0.00 μB per formula unit (0.00).", "Largest site moment: 2.62 μB (2.63).", "Magnetism: antiferromagnetic, with no net moment. Spins are opposed in all of the Fe–Fe pairs at 4.01 Å and in none at 5.68 Å. The spins form alternating (110) layers, 2.8 Å apart. The moments within atomic spheres, whose radii are about 0.4 of each atom's shortest bond and so grow with it, are Fe ±2.62 μB.", "This is the lowest state found from nine collinear starts. On the structure relaxed from parallel spins, rougher runs with fewer k-points give the states these energies in meV per Fe, by the share of Fe–Fe pairs that are opposed: this order (all at 4.05 Å and half at 6.17 Å), −152; half at 4.05 Å and half at 6.17 Å, −33; none at 4.05 Å and all at 6.17 Å, −30; parallel, 0. With each relaxed and with the full k-points, this state lies 172 meV per Fe below parallel spins. The list leaves out the state without moments, which lies at +718."], "run_times": {"this_calculation": ["VASP, r²SCAN single point, 11 runs: from 2.4 min (5 atoms, 75 k-points, spin-polarised, light settings) to 1.9 h (10 atoms, 196 k-points, spin-polarised, light settings) on 4 vCPUs (AMD EPYC), summing to 5.2 h.", "VASP, r²SCAN single point, 6 runs (10 atoms, spin-polarised): from 40 min (200 k-points, light settings) to 2.0 h (300 k-points) on 16 vCPUs, summing to 7.5 h.", "The learned potential PET-OMat, finite-difference Hessian to precondition DFT's relaxation, 3 runs: from 8 s (10 atoms) to 9 s (5 atoms) on 4 vCPUs (AMD EPYC), summing to 26 s.", "VASP, r²SCAN relaxation, 3 runs (spin-polarised): from 5.2 min (5 atoms, 243 k-points, 3 steps) to 1.8 h (10 atoms, 128 k-points, 5 steps) on 16 vCPUs, summing to 2.1 h.", "VASP, r²SCAN single point with band energies (10 atoms, 300 k-points, bands at 127 k-points, spin-polarised): 39 min on 16 vCPUs (Intel Xeon).", "Together these used 184 vCPU-hours."]}}], "notes_on_the_results": {"notes": ["By their coarse meshes of k-points, the list's energies can be several meV off.", "Spins are opposed in all of the Fe–Fe pairs at 4.01 Å and in none at 5.67 Å. The spins form alternating (110) layers, 2.8 Å apart.", "This is the lowest state found from 13 collinear starts. The list's distances and energies, per Fe, are from rougher runs with fewer k-points, on one structure close to the final one. With the two compared states relaxed and with the full k-points, this state lies 172 meV per Fe below parallel spins."]}}